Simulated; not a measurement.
{"property": "migration barrier, by several methods", "host": "Al2O3", "host_structure": "corundum", "defect": "interstitial H", "charge": -1, "unpaired_electrons": 0, "definition": "The highest point of the lowest path that was found on which the guest can travel without end in at least one direction, counted from the defect's lowest form (a form is a relaxed local minimum), at a fixed charge and spin. As for diffusion in equilibrium, the path needn't pass through that form, though a guest that starts there has to get out of it first. The guest may take a host atom's site while that atom stays beside it (within 3.3 Å for the lowest form, unless the path has a lower one, and about 4.7 Å on the way, or 0.3 Å more in the larger cell). It leaves out the energy to form the defect, and any trapping at others. That path is r²SCAN's, for travel in all three dimensions. A rough first look in r²SCAN tried the charges +1 and −1. This one was taken as the lowest of those over part of the gap. It needn't be the stable one at a given Fermi level.", "in_every_method": "The structures are r²SCAN's, in fixed supercells on the host's r²SCAN lattice, and the other methods' values are at those. A method shares the doubts of those that it builds on. There is no zero-point, thermal or spin–orbit term, and the two functionals have no added dispersion term. The values are for supercells with no spin polarisation, and a state with opposite moments on two parts of the defect can be lower. A charged cell has a uniform background, and no correction, which would nearly cancel in a barrier.", "check_against_measurements": "The only measured barriers of interstitials in oxides were of H, Li and He in TiO₂, SnO₂ and In₂O₃. The methods agreed far better with each other than with those. The search can miss a lower form or path, which no later method would mend, and a measured barrier can include trapping or be along a harder direction.", "methods": [{"method": "r²SCAN", "program": "dft", "how": "Plane-wave PAW DFT, on the host's r²SCAN lattice, with the supercell fixed and all atoms free. Forms were relaxed from many starts and joined by climbing-image elastic bands, in r²SCAN at 420 eV, in 80 sites with one mean-value k-point. The search then went on from its low forms and hops in 270 sites with the Γ point. In all it took 62 relaxations and 32 bands in r²SCAN. r²SCAN's barrier is from single points on the deciding structures, at 520 eV with one mean-value k-point. Those runs were made earlier, and aren't among the times below.", "known_error": "It missed 5 measured barriers in oxides by 0.42 eV on average (at worst 1.16 too low).", "barrier_eV": 1.46}, {"method": "HSE06", "program": "dft", "how": "r²SCAN's value, plus the change from r²SCAN to HSE06 in self-consistent single points, in 80 sites at 520 eV with one mean-value k-point.", "known_error": "It missed 5 measured barriers in oxides by 0.44 eV on average (at worst 1.17 too low).", "barrier_eV": 1.41}, {"method": "RPA+ on r²SCAN's orbitals", "program": "dft", "how": "r²SCAN's value, plus the change from r²SCAN to exact exchange with random-phase correlation and a local short-range correction, evaluated once on r²SCAN's orbitals. That is for the whole cell of 80 sites at 500 eV, without the cores' correlation, at the one k-point (½, ½, 0).", "known_error": "It missed 5 measured barriers in oxides by 0.47 eV on average (at worst 1.16 too low). Another k-point moved its change by up to 0.24 eV in a test with a small gap, and by 0.03 or less in four others.", "barrier_eV": 1.49, "each_run_with_its_scf": ["5.1 minutes on 32 vCPUs, with 13 GiB", "5.0 minutes on 32 vCPUs, with 13 GiB"]}, {"method": "RPA+ on HSE06's orbitals", "program": "dft", "how": "HSE06's value, plus the change from HSE06 to exact exchange with random-phase correlation and a local short-range correction, evaluated once on HSE06's orbitals. That is for the whole cell of 80 sites at 500 eV, without the cores' correlation, at the one k-point (½, ½, 0).", "known_error": "It missed 5 measured barriers in oxides by 0.47 eV on average (at worst 1.16 too low). Other k-points moved its change by up to 0.05 eV in five hops in Si and Ge.", "barrier_eV": 1.49, "each_run_with_its_scf": ["8.0 minutes on 32 vCPUs, with 19 GiB", "6.0 minutes on 32 vCPUs, with 19 GiB"]}, {"method": "CCSD(T) embedded in RPA+", "program": "dft", "how": "The value in RPA+ on HSE06's orbitals, plus the change when coupled cluster with singles, doubles and perturbative triples replaces it for 58 electrons on and around 1 H, 3 Al and 7 O, in the same cell and at the same k-point. It keeps about 8 to 11 virtual natural orbitals for each occupied one, with an MP2 correction for more. The rest of the crystal stays in RPA+.", "known_error": "It missed 5 measured barriers in oxides by 0.46 eV on average (at worst 1.13 too low). A larger region or more virtual orbitals moved it by up to 0.03 eV in five simple closed-shell hops.", "barrier_eV": 1.49, "each_run_with_its_scf_and_rpa": ["24.1 minutes on 32 vCPUs, with 41 GiB", "25.3 minutes on 32 vCPUs, with 41 GiB"]}], "warnings_in_those_runs": {"correlation_precision": "With these settings, the correlated method runs partly below double precision."}, "structures": {"about": "r²SCAN's places in the smaller cell, in Å, of the atoms near the change, at the minimum and then at the saddle, where like atoms are paired by nearness. The saddle needn't lie beside the minimum, so the arrows needn't show a single hop, and an atom's periodic image may be nearer to the guest than the place that is shown. A star marks CCSD(T)'s region.", "unit_cell_ang": [[4.759, 0.0, 0.0], [-2.379, 4.121, 0.0], [0.0, 0.0, 12.995]], "supercell_ang": [[4.759, 8.242, 0.0], [-4.759, 8.242, 0.0], [0.0, -5.495, 8.663]], "atoms": ["H* 0.00 0.00 0.00 → 1.49 -0.16 1.08", "Al* 2.41 -1.38 0.23 → 2.27 -1.30 0.34", "Al* 0.00 0.00 1.65 → 0.12 -0.05 1.82", "Al* 0.00 0.00 -1.65 → -0.01 -0.01 -1.92", "O* 0.98 1.50 1.13 → 0.91 1.62 1.13", "O* 3.11 0.12 1.09 → 3.33 0.23 1.03", "O* 0.81 -1.60 1.13 → 0.55 -1.78 1.08", "O* 1.79 -0.10 -1.13 → 1.64 -0.08 -1.12", "O* -0.99 -1.50 -1.13 → -0.93 -1.39 -1.09", "O* -1.80 0.11 1.13 → -1.59 0.10 1.07", "O* -0.81 1.60 -1.14 → -0.72 1.49 -1.09", "Al 2.40 1.39 -0.23 → 2.36 1.40 -0.22", "Al 2.38 1.39 2.43 → 2.41 1.37 2.38", "O 1.46 -0.01 3.22 → 1.48 0.01 3.28", "Al 0.00 -2.78 -0.23 → -0.03 -2.83 -0.25", "Al -2.40 -1.39 0.23 → -2.37 -1.39 0.25", "Al -0.01 2.78 0.23 → -0.02 2.82 0.23", "Al -2.41 1.38 -0.23 → -2.36 1.37 -0.24", "O 3.31 -2.76 1.08 → 3.26 -2.70 1.10", "O 3.13 2.66 1.09 → 3.12 2.67 1.08", "O 1.65 -2.64 -1.09 → 1.63 -2.64 -1.09", "O -1.46 -2.75 1.09 → -1.56 -2.82 1.07", "O 1.45 2.75 -1.09 → 1.45 2.77 -1.10", "O -3.11 -0.12 -1.09 → -3.11 -0.11 -1.08"]}, "run_times": ["r²SCAN single point, in the DFT code, 2 runs (81 atoms): 7 to 10 s each on 16 vCPUs (AMD EPYC).", "HSE06 single point, in the DFT code, 2 runs (81 atoms): 23 s each on 16 vCPUs (AMD EPYC).", "RPA+ single point on r²SCAN's orbitals, in the DFT code, 2 runs (81 atoms): 303 to 306 s each on 32 vCPUs (AMD EPYC).", "RPA+ single point on HSE06's orbitals, in the DFT code, 2 runs (81 atoms): 364 to 481 s each on 32 vCPUs (AMD EPYC).", "CCSD(T) within RPA+ single point on HSE06's orbitals, in the DFT code, 2 runs (81 atoms): 1,445 to 1,520 s each on 32 vCPUs (AMD EPYC)."]}